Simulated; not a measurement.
{"subject": "A step of wet etching: the Al–O bond of AlF₂(H₂O)–OAl(OH)₂(H₂O), attacked in water by H₃O⁺ (hydrolysis), with 3 further water molecules", "context": "The cluster is a free molecule that stands for one site of Al₂O₃, with no lattice to hold it. A metal starts with at most four neighbours here, fewer than it has in many solids, and so may react far more easily than its film. Its levels include its uptake of water, which is taken to be fast, so they aren't like for like with a nonmetal's. It can take up only the case's own few waters, which it shares with any second metal, so it may still have too few. The etchant is met in acid baths. Clusters and etchants are crossed systematically, so this needn't be a workable etch, and one step's rate isn't a film's etch rate.", "cluster_smiles": "[OH][Al]([OH])(<-[OH2])[O:2][Al:1](<-[OH2])([F])[F]", "etchant_smiles": "[OH3+:3]", "numbered_atoms": "1 is the centre, 2 leaves it, and 3 or an atom like it attacks. Protons on N, O, S and halogens are free to move, so the names are of the starting forms.", "total_charge": 1, "method": {"search": "A learned potential (OrbMol-v2), with a correction for the solvent that we fitted to DFT, searched at random for the complexes, intermediates and saddles, with protons passing directly or by way of the other molecules. It kept only paths on which the named etchant breaks the named bond, though a water may bind the centre too, and which leave the cluster's other bonds whole. So an attack by another of the molecules, on another bond or on a capping group may be faster. It also left out structures with a further bridge to a metal, which can be much lower. Most of that search ran on a quicker network that we taught to copy the potential, which then refined the lowest. A second search tried more of the waters on each metal, and other ways of sharing them and their protons, at the minima and saddles of the likelier paths, and a third did so again at those that then seemed to decide the barrier. DFT converged those that seemed clearly lower, and ωB97M-V chose among them. B3LYP-D4 binds each of a metal's ligands about 10 kJ/mol more weakly than ωB97M-V. That, and its liking for H₃O⁺, were then allowed for in choosing those forms, the paths and the side wells. All structures are closed shells, so no path by way of radicals, or of the solid's own electrons and holes, was searched.", "structures_and_vibrations": "B3LYP-D4 in PySCF, in a C-PCM continuum of water with SMD's radii (but at least 2 Å for metals), then converged the lowest candidates, followed each saddle downhill to both its ends by relaxations in short steps, and gave the vibrations, by differences of its forces. Its basis is def2-SVP on H to F, and def2-TZVP on heavier atoms without the main groups' f functions, with diffuse functions on N, chalcogens and halogens. Every structure, vibration and energy here is from DFT or beyond. ", "energies": "Final energies are single points by PySCF, in the def2-TZVPD basis with density fitting, in SMD's continuum of water at 25 °C, with SMD18's radii for Br and I and at least 2 Å for each metal. Elements past Kr have def2's scalar-relativistic core potentials, and there is no other relativity, no spin–orbit coupling and no counterpoise correction. The second continuum is C-PCM, with 1.2 times the van der Waals radii (1.32 Å for H, and at least 2.4 Å for metals) and no surface tensions. The values in a vacuum are on the same structures. There most ions with two or more negative charges don't bind their last electrons, which only the basis holds in. CCSD(T) is a composite estimate of its basis limit in a vacuum, with ωB97M-V's solvation energy added: Hartree–Fock in quadruple zeta, MP2's correlation extrapolated from triple and quadruple zeta (both by PySCF), and Psi4's DLPNO-CCSD(T) less its local MP2 in triple zeta, with its normal cut-offs, but for a tight one on pairs and looser ones on triples. The bases are jun-cc-pV(n+d)Z for H, B to F and Al to Cl, cc-pwCVnZ for the d block, and aug-cc-pwCVnZ less its highest diffuse shell for the heavier p block, with core potentials from Cu on. The d block's outer cores and the heavier p block's d shells are correlated, and other cores are frozen. On 14 small reactions of ours, the local approximation was 0.014 eV (0.6% of their mean size) from canonical CCSD(T) on average, and at most 0.04 eV (3%), and bound every complex a little too weakly.", "charges_and_bond_orders": "Charges, Wiberg's bond orders (both in intrinsic atomic orbitals) and frontier levels are ωB97M-V's in SMD. Atoms are numbered by their lines in that point's own structure, and angles are in degrees.", "free_energies": "A free energy adds to each method's energy the zero-point and thermal terms of a rigid rotor and harmonic oscillator, with Grimme's free-rotor entropy for soft modes, at 1 mol/L. Each state is the lowest arrangement that was found for it, with no symmetry number or entropy of conformers, so values are for one bond. Changes of conformer and of hydrogen bonds, the moves of protons away from an intermediate's centre or within the reactants' and products' complexes, and a metal's uptake of water are all taken to be fast.", "barriers_and_rates": "The barrier is the largest rise in free energy along the path, from the separate reactants, their complex, or any intermediate that is reached before that rise's top. B3LYP-D4, with estimated thermal terms, judges which minima off the path are so reached. But where such a minimum seemed deep enough to raise the barrier, and its way in lay within about 30 kJ/mol of that top, ωB97M-V at 25 °C settles it for all methods. Every method's barrier is along the path that is lowest by ωB97M-V, which needn't be its own lowest. Rates are Eyring's, with no tunnelling or recrossing. The continuum is that of pure water at 25 °C at every temperature, which is a rough stand-in for a hot or concentrated bath, and its own entropy is counted in the energy. Bringing molecules together costs a gas's entropy here, so a barrier from the separate reactants probably grows too fast with temperature, by roughly 15 kJ/mol in 100 K, and these rates give no reliable activation energy."}, "known_errors": "These calculations missed their check against measurements, in every method. On 31 measured rates of molecules in water, ωB97M-V's barriers are 13 kJ/mol (17%) off on average, which is over a hundredfold in rate. It orders 49 of 53 clearly different pairs of molecules' rates rightly, but its differences are about as far off as the measured ones are large. Against 19 etch rates of Si, Ge and their compounds, each taken as one site's barrier, it's 27 kJ/mol (30%) off, and orders only 16 of 21 clear pairs rightly, so it doesn't predict selectivities. Its 22 activation energies are 30 kJ/mol (51%) too low on average. No molecule tested an oxidation, fluoride's attack on Si, or any bond of Si or Ge but Si–O, and nothing tested HfO₂, ZrO₂, a low-k film or any III–V compound but AlN. For metals, ωB97M-V's barriers are 15 kJ/mol (29%) too low on average for eight exchanges on dissolved Al and Ga. Against nine etch rates of metals' oxides they are 44 (54%) too low, and order only 8 of 14 clear pairs rightly. Water's own path also runs in such a bath, so a barrier above water's doesn't mean that this etchant slows the step. In our own tests, three new searches in place of the one, with an earlier and less thorough way of following them up, moved 102 barriers by 4 kJ/mol (6%) on average, 13 of them by over 10, and by at most 26. Converging and vibrating the structures again in a triple-zeta basis on every atom moved 21 smaller cases' barriers by 1.2 kJ/mol (1.4%) on average, and by at most 4. The forces leave out the grid's response. Adding it, on a finer grid, moved 34 structures' free energies by 0.3 kJ/mol on average (0.4% of a typical barrier), and by at most 3.", "separate_reactants": {"about": "The zero of every level is the cluster alone at 1 mol/L, and the etchant together with its waters at 1 mol/L, each in the continuum. The cluster's form has OH(Al) and OH(Al)(Al) in place of the named form's O(Al)(Al) and OH₂(Al), since none was found that is clearly lower by ωB97M-V. Its metal has taken up no more water there, so the other levels include any that it then binds.", "cluster": {"centre": "Al6", "centre's_charge": 1.68, "centre's_neighbours": [{"atoms": "Al6–O5", "group": "OH(Al), which leaves", "length_ang": 1.817, "bond_order": 0.43, "charge": -0.9, "hydrogen_bonds_accepted": 0}, {"atoms": "Al6–O7", "group": "OH", "length_ang": 1.753, "bond_order": 0.56, "charge": -0.91, "hydrogen_bonds_accepted": 1, "angle_from_the_leaving_atom": 101}, {"atoms": "Al6–F8", "group": "F", "length_ang": 1.693, "bond_order": 0.57, "charge": -0.66, "hydrogen_bonds_accepted": 0, "angle_from_the_leaving_atom": 108}, {"atoms": "Al6–F9", "group": "F", "length_ang": 1.693, "bond_order": 0.57, "charge": -0.66, "hydrogen_bonds_accepted": 0, "angle_from_the_leaving_atom": 110}], "highest_filled_eV": -11.103, "lowest_empty_eV": 0.405}, "etchant_with_its_waters": {"molecules": "H₃O⁺ + 3 H₂O", "highest_filled_eV": -12.24, "imaginary_modes_counted_as_real_per_cm": ["30i"]}}, "mechanism": "hydrolysis, in which the metal's uptake of water isn't counted as a step of its own", "lowest_path_found": [{"point": "the reactants' complex", "molecules": "Al₂H₁₃O₈F₂⁺ + H₂O", "free_energy_at_25_C_kJ_per_mol": {"ωB97M-V": -51.1, "PBE0-D3(BJ)": -32.7, "r²SCAN-D4": -52.4, "LC-ωPBE-D3(BJ)": -41.8, "ωB97M-V in C-PCM": -61.0}, "energy_without_thermal_terms_by_ωB97M-V_kJ_per_mol": -141.5, "centre": "Al6", "centre's_charge": 1.53, "centre's_neighbours": [{"atoms": "Al6–O5", "group": "OH(Al), which leaves", "length_ang": 1.894, "bond_order": 0.4, "charge": -0.88, "hydrogen_bonds_accepted": 0}, {"atoms": "Al6–O7", "group": "OH₂", "length_ang": 1.979, "bond_order": 0.33, "charge": -0.69, "hydrogen_bonds_accepted": 0, "angle_from_the_leaving_atom": 92}, {"atoms": "Al6–F8", "group": "F", "length_ang": 1.767, "bond_order": 0.45, "charge": -0.66, "hydrogen_bonds_accepted": 1, "angle_from_the_leaving_atom": 93}, {"atoms": "Al6–F9", "group": "F", "length_ang": 1.778, "bond_order": 0.44, "charge": -0.65, "hydrogen_bonds_accepted": 1, "angle_from_the_leaving_atom": 92}, {"atoms": "Al6–O10", "group": "OH₂", "length_ang": 1.94, "bond_order": 0.36, "charge": -0.72, "hydrogen_bonds_accepted": 0, "angle_from_the_leaving_atom": 92}, {"atoms": "Al6–O11", "group": "OH₂", "length_ang": 1.971, "bond_order": 0.33, "charge": -0.69, "hydrogen_bonds_accepted": 0, "angle_from_the_leaving_atom": 178}]}, {"point": "saddle 1", "what": "Between the two ends of its descents, Al6–O5 breaks.", "unstable_mode_per_cm": "38i", "that_mode_mostly_changes": ["O5–Al6"], "free_energy_at_25_C_kJ_per_mol": {"ωB97M-V": -8.9, "PBE0-D3(BJ)": 2.0, "r²SCAN-D4": -12.7, "LC-ωPBE-D3(BJ)": -3.9, "ωB97M-V in C-PCM": -20.4}, "energy_without_thermal_terms_by_ωB97M-V_kJ_per_mol": -93.3, "centre": "Al6", "centre's_charge": 1.6, "centre's_neighbours": [{"atoms": "Al6–O5", "group": "OH(Al), which leaves", "length_ang": 3.017, "bond_order": 0.07, "charge": -0.91, "hydrogen_bonds_accepted": 1}, {"atoms": "Al6–O7", "group": "OH", "length_ang": 1.767, "bond_order": 0.55, "charge": -0.91, "hydrogen_bonds_accepted": 1, "angle_from_the_leaving_atom": 74}, {"atoms": "Al6–F8", "group": "F", "length_ang": 1.708, "bond_order": 0.54, "charge": -0.67, "hydrogen_bonds_accepted": 0, "angle_from_the_leaving_atom": 74}, {"atoms": "Al6–F9", "group": "F", "length_ang": 1.717, "bond_order": 0.54, "charge": -0.67, "hydrogen_bonds_accepted": 0, "angle_from_the_leaving_atom": 179}, {"atoms": "Al6–O12", "group": "OH", "length_ang": 1.768, "bond_order": 0.55, "charge": -0.91, "hydrogen_bonds_accepted": 1, "angle_from_the_leaving_atom": 72}]}, {"point": "the products' complex", "molecules": "AlH₈O₄F₂⁺ + AlH₇O₅", "free_energy_at_25_C_kJ_per_mol": {"ωB97M-V": -34.5, "PBE0-D3(BJ)": -17.9, "r²SCAN-D4": -37.6, "LC-ωPBE-D3(BJ)": -26.0, "ωB97M-V in C-PCM": -43.3}, "energy_without_thermal_terms_by_ωB97M-V_kJ_per_mol": -118.4, "centre": "Al6", "centre's_charge": 1.54, "centre's_neighbours": [{"atoms": "Al6–O5", "group": "OH(Al), which leaves", "length_ang": 3.916, "bond_order": 0, "charge": -0.91, "hydrogen_bonds_accepted": 1}, {"atoms": "Al6–O7", "group": "OH₂", "length_ang": 1.976, "bond_order": 0.33, "charge": -0.69, "hydrogen_bonds_accepted": 0}, {"atoms": "Al6–F8", "group": "F", "length_ang": 1.775, "bond_order": 0.43, "charge": -0.64, "hydrogen_bonds_accepted": 1}, {"atoms": "Al6–F9", "group": "F", "length_ang": 1.744, "bond_order": 0.48, "charge": -0.7, "hydrogen_bonds_accepted": 0}, {"atoms": "Al6–O10", "group": "OH₂", "length_ang": 1.995, "bond_order": 0.32, "charge": -0.69, "hydrogen_bonds_accepted": 0}, {"atoms": "Al6–O11", "group": "OH₂", "length_ang": 1.923, "bond_order": 0.38, "charge": -0.73, "hydrogen_bonds_accepted": 0}, {"atoms": "Al6–O12", "group": "OH₂", "length_ang": 1.905, "bond_order": 0.38, "charge": -0.73, "hydrogen_bonds_accepted": 0}]}], "barrier": {"at_25_C_kJ_per_mol": {"ωB97M-V": 42.2, "PBE0-D3(BJ)": 34.7, "r²SCAN-D4": 39.7, "LC-ωPBE-D3(BJ)": 37.8, "ωB97M-V in C-PCM": 40.6}, "range_over_the_methods_kJ_per_mol": 7.5, "that_range_as_percent_of_ωB97M-V's_barrier": 18, "by_ωB97M-V_it_runs": "from the reactants' complex to saddle 1", "its_parts_by_ωB97M-V_kJ_per_mol": {"energy_in_a_vacuum": 188.4, "the_continuum": -140.3, "zero_point_energy": -5.4, "thermal_enthalpy": -1.1, "minus_T_times_entropy": 0.5}, "the_same_rise_by_the_structures'_B3LYP-D4_kJ_per_mol": 31.0}, "rates": [{"celsius": 25, "barrier_by_ωB97M-V_kJ_per_mol": 42.2, "log10_of_the_rate_per_second_with_1_mol_per_L_of_etchant": {"ωB97M-V": 5.4, "PBE0-D3(BJ)": 6.7, "r²SCAN-D4": 5.8, "LC-ωPBE-D3(BJ)": 6.2, "ωB97M-V in C-PCM": 5.7}}, {"celsius": 80, "barrier_by_ωB97M-V_kJ_per_mol": 42.4, "log10_of_the_rate_per_second_with_1_mol_per_L_of_etchant": {"ωB97M-V": 6.6, "PBE0-D3(BJ)": 7.7, "r²SCAN-D4": 7.0, "LC-ωPBE-D3(BJ)": 7.2, "ωB97M-V in C-PCM": 6.8}}, {"celsius": 160, "barrier_by_ωB97M-V_kJ_per_mol": 43.0, "log10_of_the_rate_per_second_with_1_mol_per_L_of_etchant": {"ωB97M-V": 7.8, "PBE0-D3(BJ)": 8.7, "r²SCAN-D4": 8.1, "LC-ωPBE-D3(BJ)": 8.3, "ωB97M-V in C-PCM": 8.0}}], "net_reaction": {"about": "That bond's reaction with the neutral reagent, between separate molecules in the continuum with no explicit water, each at 1 mol/L but for water, which is pure. The form of [OH][Al]([OH])(<-[OH2])[O][Al](<-[OH2])([F])[F] that is used has OH(Al) and OH(Al)(Al) in place of the named form's O(Al)(Al) and OH₂(Al), since none was found that is clearly lower by ωB97M-V. Against eight measured equilibria, ωB97M-V's net reactions are 28 kJ/mol (109%) too favourable for the four in which HF replaces a borate's OH, and 6 (47%) off on average for the rest.", "smiles": "O + [OH][Al]([OH])(<-[OH2])[O][Al](<-[OH2])([F])[F] >> [OH][Al](<-[OH2])([F])[F] + [OH][Al]([OH])([OH])<-[OH2]", "free_energy_at_25_C_kJ_per_mol": {"ωB97M-V": 35.0, "PBE0-D3(BJ)": 41.6, "r²SCAN-D4": 40.7, "LC-ωPBE-D3(BJ)": 38.9, "CCSD(T)": 34.4, "ωB97M-V in C-PCM": 44.2}, "energy_without_thermal_terms_by_ωB97M-V_kJ_per_mol": 63.4}, "starts_in_the_search": 12274, "series": ["MF₂(H₂O)–OM(OH)₂(H₂O), in which what changes is the element M", "AlF₂(H₂O)–OAl(OH)₂(H₂O) with each etchant"], "structures_ang": {"the separate cluster": ["O 0.246 2.043 1.744", "Al 0.892 0.700 0.873", "O 0.935 1.002 -0.944", "O 2.445 0.309 1.514", "O -0.216 -0.752 0.807", "Al -1.362 -1.384 -0.453", "O -0.749 -0.586 -1.889", "F -1.219 -3.070 -0.473", "F -2.950 -0.953 -0.053", "H -0.648 2.347 1.539", "H 0.955 1.908 -1.293", "H -0.199 -1.282 1.624", "H 2.963 -0.393 1.098", "H -1.347 -0.319 -2.601", "H 0.253 0.431 -1.492"], "the reactants' complex": ["O -0.768 -2.142 -2.791", "Al -0.634 -0.782 -1.696", "O -1.179 0.890 -2.009", "O 1.192 -0.303 -2.346", "O 0.147 -0.816 -0.035", "Al 0.990 0.556 0.963", "O 2.078 -0.756 1.968", "F -0.202 0.459 2.265", "F 2.327 0.660 -0.203", "O -0.022 1.927 0.038", "O 1.862 2.016 1.959", "O -2.358 -1.289 -0.911", "O -2.701 -0.184 1.450", "H 2.824 2.122 1.874", "H -2.133 1.042 -1.972", "H 1.249 0.252 -3.140", "H 1.761 0.120 -1.651", "H 1.631 -1.315 2.626", "H 2.677 -1.336 1.469", "H 0.455 2.744 -0.175", "H -0.519 1.634 -0.807", "H -0.264 -1.462 0.560", "H -0.016 -2.301 -3.377", "H 1.649 2.120 2.902", "H -1.808 0.039 1.801", "H -2.581 -2.233 -0.894", "H -2.545 -0.915 0.007", "H -3.113 -0.746 2.125"], "saddle 1": ["O 0.560 -2.820 0.248", "Al -0.266 -1.047 0.043", "O -1.701 -2.031 -0.885", "O -1.233 -1.484 1.680", "O -1.022 0.578 -0.053", "Al 0.857 2.778 -0.910", "O 0.893 1.569 -2.199", "F -0.679 3.509 -0.761", "F 1.920 4.044 -1.373", "O -1.994 0.954 2.367", "O 1.201 -0.333 1.027", "O 1.434 2.145 0.636", "O 0.578 -0.878 -1.664", "H 0.180 -3.553 -0.265", "H -2.586 -2.043 -0.484", "H -1.551 -0.666 2.163", "H -0.808 -2.069 2.328", "H 1.374 -1.395 -1.861", "H 1.422 1.770 -2.984", "H -1.647 1.028 1.430", "H -1.820 -1.858 -1.834", "H -1.365 1.444 2.917", "H 2.073 -0.755 0.996", "H 1.343 0.687 0.893", "H 2.237 2.539 1.005", "H 1.526 -2.930 0.223", "H 0.752 0.106 -1.934", "H -1.678 0.711 -0.748"], "the products' complex": ["O 1.229 3.405 -1.683", "Al 1.078 1.745 -1.118", "O 1.753 1.161 0.434", "O -0.610 2.100 -0.166", "O 0.280 0.469 -2.083", "Al -0.994 -1.530 1.033", "O -2.940 -1.875 1.054", "F -1.374 0.173 1.358", "F -0.735 -3.253 0.946", "O -1.000 -1.739 3.018", "O -1.064 -1.307 -0.875", "O 0.872 -1.149 1.029", "O 2.814 1.410 -2.114", "H 0.575 4.037 -1.357", "H 2.717 1.107 0.485", "H -1.358 2.389 -0.713", "H -0.949 1.367 0.420", "H -3.555 -1.169 0.794", "H -3.273 -2.701 0.666", "H -0.772 -0.963 3.555", "H -0.497 -2.486 3.381", "H 0.795 0.061 -2.792", "H -1.936 -1.338 -1.297", "H -0.512 -0.579 -1.365", "H 1.236 -0.208 0.796", "H 1.453 -1.801 0.608", "H 3.492 2.104 -2.048", "H 3.274 0.567 -1.965"]}, "run_times": ["search by a learned potential (OrbMol-v2) plus a model of solvation (28 atoms): 630 s on 32 vCPUs (Intel Xeon).", "convergence of saddles, with the descents to their ends, by B3LYP-D4 in C-PCM water, in PySCF, 2 runs (28 atoms): 635 to 662 s each on 8 vCPUs (AMD EPYC, Intel Xeon).", "relaxation of the lowest candidates by B3LYP-D4 in C-PCM water, in PySCF, 6 runs (15 to 28 atoms): 231 to 440 s each on 8 vCPUs (AMD EPYC, Intel Xeon).", "search by a learned potential (OrbMol-v2) plus a model of solvation, 7 runs (13 to 28 atoms): 74 to 859 s each on 16 vCPUs (AMD EPYC, Intel Xeon).", "vibrations by B3LYP-D4 in C-PCM water, in PySCF, 4 runs (28 atoms): 761 to 1,128 s each on 32 vCPUs (AMD EPYC, Intel Xeon).", "def2-TZVPD single points in PySCF, in four functionals in SMD water, and in ωB97M-V also in C-PCM and a vacuum, 6 runs (28 atoms): 566 to 1,020 s each on 8 vCPUs (AMD EPYC, Intel Xeon).", "vibrations by B3LYP-D4 in C-PCM water, in PySCF, 2 runs (15 atoms): 202 to 311 s each on 16 vCPUs (AMD EPYC).", "def2-TZVPD single points in PySCF, in four functionals in SMD water, and in ωB97M-V also in C-PCM and a vacuum, 6 runs (3 to 15 atoms): 18 to 401 s each on 4 vCPUs (AMD EPYC).", "relaxation of the lowest candidates by B3LYP-D4 in C-PCM water, in PySCF, 4 runs (3 to 13 atoms): 17 to 152 s each on 4 vCPUs (AMD EPYC).", "vibrations by B3LYP-D4 in C-PCM water, in PySCF, 4 runs (3 to 13 atoms): 7 to 184 s each on 4 vCPUs (AMD EPYC, Intel Xeon).", "search by a learned potential (OrbMol-v2) plus a model of solvation, 3 runs (3 to 10 atoms): 10 to 229 s each on 4 vCPUs (AMD EPYC)."]}